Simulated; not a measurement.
{"formula": "Li2MnV(PO4)2F2", "space_group": "P-1", "property": "band gap", "method": {"name": "HSE06, without phonons or spin–orbit coupling", "program": "dft", "known_error": "In our tests on 44 magnetic insulators of 3d metals, HSE06 missed the measured gap, mostly an edge of absorption, by 0.7 eV on average, and was usually too wide."}, "notes": ["Whether the gap is direct is judged in the zone of the magnetic cell, which is twice as large as the crystal's primitive cell and folds its bands.", "HSE06 can hold up moments and open a false gap in a compound that is really a metal, as many with one d electron or a mixed valence are.", "The remaining notes are on the crystal's structure and ground state.", "r²SCAN+U can choose the wrong magnetic order, or give one to a crystal that really has none."], "values": {"band_gap_eV": 2.5, "gap_type": "indirect", "least_direct_gap_eV": 2.55, "sizes_of_the_largest_moments_within_atomic_spheres_μB": {"Mn": 3.37, "V": 1.52}}, "structure": {"cell": {"a": 5.18, "b": 5.229, "c": 7.31, "alpha": 109.87, "beta": 104.66, "gamma": 98.18}, "sites": [["Li", "2i", 0.4147, 0.0679, 0.6843], ["Mn", "1a", 0, 0, 0], ["V", "1h", 0.5, 0.5, 0.5], ["P", "2i", 0.0484, 0.3718, 0.7361], ["O", "2i", 0.1334, 0.6748, 0.8925], ["O", "2i", 0.1432, 0.1699, 0.838], ["O", "2i", 0.2077, 0.336, 0.5814], ["O", "2i", 0.2647, 0.7274, 0.3794], ["F", "2i", 0.3875, 0.1761, 0.2457]], "relaxed_in": "r²SCAN+U (U = 1.7 eV on Mn and 1 eV on V)", "starting_structure": "a calculated one from the Materials Project"}, "ground_state": {"method": "r²SCAN+U", "program": "dft", "energy_above_hull_meV_per_atom": 8, "band_gap_eV": 0.91, "magnetic_order": "antiferromagnetic"}, "run_times": {"this_property": ["HSE06 single point with band energies (32 atoms, 24 k-points, bands at 7 k-points, spin-polarised): 64 s on 16 vCPUs (Intel Xeon)."]}}